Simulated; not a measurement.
{"material": "amorphous SiO₂/largely crystalline HfO₂ with an oxide layer of 50% Ag and 50% Tl", "family": "dipole layers between amorphous silica and largely crystalline hafnia", "design": {"dopant": "Ag", "codopant": "Tl", "share": 50}, "added_cations_1e14_per_cm2": {"Ag": 3.63, "Tl": 3.63}, "method": "Learned potentials made this structure. NEP89 quenched the two films, and PET-MAD relaxed them, and then, with every mass set to 25 u, melted the middle of the stack at 5000 K, held it at 3200 K for 4.5 ps, cooled it to 1400 K in 9 ps and then to 100 K, and relaxed it. r²SCAN at 500 eV (PAW, Γ point, dipole correction) then relaxed it for up to 12 steps, towards 0.12 eV/Å. Atoms tagged 0 stayed where the potentials put them, and those tagged 2 moved as one body. The undoped stacks' and crystalline oxides' values were calculated beforehand in the DFT code, with the same PAW files. A threshold shift is the vacuum step of a blank, which is the same stack with a layer of HfO₂, less this stack's.", "check_against_measurements": "This method missed its check: for six elements, differences between mean shifts were 0.32 V off, where 0.25 was allowed and predicting no change gives 0.44. That supports a large change's direction, and not its size. The other quantities are unchecked. No measured shift was compared for Ag. No measured shift was compared for Tl.", "limits": "There is no silicon channel, gate metal or fixed charge, and the layer was put at the interface by hand. The potentials have no explicit long-range electrostatics. PET-MAD's energies favour large dipoles more than r²SCAN's do, so it probably exaggerates differences between layers. The slab's free faces can set its gap. The melt's height is fixed by an assumed volume for each oxide, which the added thickness mostly repeats.", "note": "This is one small glass. Its step scatters from glass to glass by 0.6 to 1.2 V, depending on the layer, so only the mean of many is a prediction. A state's shares are as the DFT code divides it among the atoms, and another division would give other shares.", "zero_of_the_shifts": "The blank only adds HfO₂ to HfO₂, which should shift nothing, yet its vacuum step lies 0.26 ± 0.05 V from that of the stack with no layer, for an unknown cause. So the zero of these shifts is unsure by about that much, and those from the blank were mostly more negative than the measured ones.", "threshold_shift_of_all_cells_V": {"mean": -0.949, "standard_error": 0.081, "cells": 123, "mean_from_the_stack_with_no_layer": -0.672}, "r2SCAN": {"vacuum_step_hafnia_less_silica_eV": -1.321, "slab_gap_eV": 2.286, "highest_filled_state_shares": {"O": 0.45, "Si": 0.0, "Hf": 0.03, "Ag": 0.43, "Tl": 0.08}, "lowest_empty_state_shares": {"O": 0.29, "Si": 0.02, "Hf": 0.03, "Ag": 0.35, "Tl": 0.32}, "threshold_shift_V": -0.585, "largest_force_left_eV_per_angstrom": 0.119, "dopants": {"Ag": {"effective_coordination_number": 2.67, "oxygen_bond_angstrom": 2.28, "share_of_its_oxygens_on_Si": 0.5, "share_of_its_oxygens_on_Hf": 0.9}, "Tl": {"effective_coordination_number": 2.5, "oxygen_bond_angstrom": 2.478, "share_of_its_oxygens_on_Si": 0.33, "share_of_its_oxygens_on_Hf": 0.67}}, "Si_O_Si_bridges": 44, "oxygens_on_one_Si": 8, "O_O_bonds": 0}, "structure_from_the_learned_potentials": {"cell_angstrom": [10.5, 10.5, 29.0], "elements": "O O O O O Si O Si O O O O Si O Si O Si O Si O O O O Si O Si Si Si O Si O O O Si O Si Si O Si Si O O Si O O Si O Si O O O O O O O Si Si O O O O Si O O O O O O Si O O Si O Hf O O O O Hf Hf O O Hf O O Hf O O Hf O Hf O O O O O Hf O Hf O O O O O O O Hf O O O Hf Hf Hf O O Hf O Hf Hf O O O Hf Hf Hf O O O O O O Hf Hf Hf O O Hf O O O O O O Hf Ag Ag O Ag O Tl O Tl Tl Ag O Tl", "tags": "000101110101011001100000000101101110000000101101110011000101111110111101122221211211221121212222121122221221211221121212221111222112111211111212111111111111", "positions_angstrom": [[1.98, 3.914, 8.136], [7.871, 2.614, 8.254], [5.545, 5.747, 6.758], [4.676, 0.115, 12.12], [4.013, 0.08, 6.178], [0.411, 1.878, 14.727], [3.962, 4.604, 11.129], [10.434, 5.846, 11.391], [9.98, 6.447, 5.376], [9.438, 1.068, 10.647], [4.756, 4.007, 8.526], [0.252, 1.51, 13.123], [0.583, 4.335, 8.866], [0.917, 7.643, 14.002], [4.018, 9.22, 11.502], [0.914, 9.46, 9.116], [7.845, 2.907, 6.639], [10.369, 5.195, 12.827], [2.042, 10.489, 9.651], [8.814, 4.104, 6.118], [8.344, 1.584, 5.804], [6.611, 7.559, 8.435], [1.002, 4.284, 5.722], [5.262, 9.753, 6.794], [1.362, 9.98, 6.602], [8.335, 0.04, 6.326], [10.143, 5.045, 6.217], [0.202, 0.739, 11.689], [5.351, 8.254, 6.171], [7.758, 4.702, 11.191], [9.369, 1.879, 15.331], [2.798, 0.661, 8.43], [7.13, 3.547, 15.19], [1.241, 8.299, 12.558], [1.051, 3.339, 14.881], [9.176, 7.733, 6.015], [5.084, 4.227, 6.956], [10.095, 8.07, 7.311], [2.203, 3.553, 6.548], [0.196, 9.522, 7.667], [6.27, 3.27, 6.388], [4.989, 9.603, 8.381], [4.9, 1.732, 12.084], [9.394, 0.018, 7.581], [1.512, 1.042, 10.761], [5.072, 3.968, 10.106], [2.123, 1.965, 6.243], [3.709, 4.199, 12.699], [2.916, 8.561, 12.541], [6.392, 4.898, 10.356], [6.756, 10.362, 6.665], [8.835, 9.25, 5.397], [7.272, 9.627, 9.949], [0.372, 9.671, 12.188], [10.26, 2.956, 9.038], [2.582, 0.539, 6.83], [6.294, 7.138, 6.888], [3.098, 9.506, 10.263], [7.734, 7.048, 6.207], [8.833, 5.896, 10.896], [0.667, 7.295, 11.409], [6.507, 3.621, 13.726], [7.45, 4.58, 12.788], [5.072, 4.42, 13.64], [9.601, 5.184, 15.653], [10.331, 5.324, 7.819], [5.251, 2.404, 10.631], [0.78, 5.006, 10.295], [8.907, 2.329, 9.608], [3.611, 2.542, 12.681], [3.7, 4.014, 6.14], [6.043, 8.802, 9.384], [2.601, 5.052, 13.419], [1.719, 7.413, 22.096], [5.216, 0.73, 23.624], [10.468, 1.044, 21.797], [5.215, 3.537, 23.562], [6.791, 2.018, 17.778], [8.719, 2.163, 22.091], [5.028, 0.984, 17.866], [8.424, 4.238, 18.272], [1.716, 0.731, 23.619], [3.64, 3.598, 19.458], [5.484, 9.979, 19.164], [5.22, 8.79, 23.57], [5.22, 7.414, 22.1], [1.809, 6.001, 16.227], [1.249, 0.882, 15.774], [3.469, 10.079, 23.195], [1.73, 7.987, 19.864], [10.47, 10.081, 23.193], [3.512, 2.543, 17.685], [3.468, 1.045, 21.804], [8.719, 5.978, 23.621], [5.214, 5.977, 23.623], [6.972, 8.822, 21.619], [1.606, 1.408, 17.822], [10.468, 6.297, 21.802], [0.903, 5.34, 14.539], [5.144, 7.562, 19.985], [1.717, 5.977, 23.617], [3.468, 6.298, 21.801], [1.715, 3.538, 23.556], [6.968, 6.298, 21.808], [0.504, 0.2, 18.866], [3.462, 3.567, 21.606], [10.466, 4.826, 23.186], [5.153, 2.235, 19.94], [10.468, 8.818, 21.616], [8.744, 2.398, 20.045], [10.286, 3.638, 19.394], [3.464, 4.827, 23.188], [5.217, 2.163, 22.094], [3.114, 0.101, 18.412], [3.511, 7.787, 17.885], [6.97, 10.08, 23.2], [8.474, 9.743, 18.651], [1.717, 2.162, 22.088], [7.038, 8.621, 19.439], [1.722, 8.788, 23.565], [8.717, 3.539, 23.56], [10.463, 3.568, 21.603], [1.642, 6.594, 18.088], [5.058, 6.331, 18.117], [10.262, 8.936, 19.402], [6.788, 7.373, 17.936], [6.966, 3.572, 21.609], [6.968, 1.048, 21.81], [8.72, 8.79, 23.573], [1.721, 2.662, 19.724], [0.425, 5.419, 19.079], [6.966, 4.828, 23.192], [7.003, 3.2, 19.349], [3.616, 8.975, 19.49], [8.752, 7.647, 20.054], [8.723, 0.731, 23.621], [8.81, 3.6, 16.383], [0.152, 7.994, 17.665], [5.136, 0.115, 16.176], [3.185, 5.385, 18.783], [5.042, 5.98, 16.22], [3.477, 8.821, 21.614], [5.558, 4.614, 19.074], [8.72, 7.417, 22.101], [3.574, 4.237, 15.971], [6.329, 6.473, 14.588], [8.318, 3.263, 10.772], [8.924, 0.516, 17.031], [5.207, 8.326, 10.814], [6.991, 0.109, 14.79], [6.182, 2.122, 13.079], [7.953, 8.672, 11.861], [3.856, 8.499, 15.429], [0.838, 9.133, 15.695], [0.049, 2.804, 17.582], [8.614, 7.452, 16.241]]}, "structure_after_r2SCAN": {"cell_angstrom": [10.5, 10.5, 29.0], "elements": "O O O O O Si O Si O O O O Si O Si O Si O Si O O O O Si O Si Si Si O Si O O O Si O Si Si O Si Si O O Si O O Si O Si O O O O O O O Si Si O O O O Si O O O O O O Si O O Si O Hf O O O O Hf Hf O O Hf O O Hf O O Hf O Hf O O O O O Hf O Hf O O O O O O O Hf O O O Hf Hf Hf O O Hf O Hf Hf O O O Hf Hf Hf O O O O O O Hf Hf Hf O O Hf O O O O O O Hf Ag Ag O Ag O Tl O Tl Tl Ag O Tl", "tags": "000101110101011001100000000101101110000000101101110011000101111110111101122221211211221121212222121122221221211221121212221111222112111211111212111111111111", "positions_angstrom": [[1.98, 3.914, 8.136], [7.871, 2.614, 8.254], [5.545, 5.747, 6.758], [4.623, 0.204, 12.143], [4.013, 0.08, 6.178], [0.259, 2.112, 14.543], [3.866, 4.666, 11.004], [10.367, 5.948, 11.274], [9.98, 6.447, 5.376], [9.342, 1.087, 10.564], [4.756, 4.007, 8.526], [0.132, 1.638, 12.978], [0.583, 4.335, 8.866], [0.777, 7.749, 13.864], [3.973, 9.3, 11.504], [0.914, 9.46, 9.116], [7.845, 2.907, 6.639], [10.216, 5.365, 12.728], [2.001, 10.532, 9.638], [8.814, 4.104, 6.118], [8.344, 1.584, 5.804], [6.611, 7.559, 8.435], [1.002, 4.284, 5.722], [5.262, 9.753, 6.794], [1.362, 9.98, 6.602], [8.335, 0.04, 6.326], [10.143, 5.045, 6.217], [0.104, 0.803, 11.596], [5.351, 8.254, 6.171], [7.732, 4.78, 11.106], [9.201, 2.173, 15.092], [2.798, 0.661, 8.43], [6.959, 3.896, 15.117], [1.151, 8.383, 12.43], [0.933, 3.547, 14.685], [9.176, 7.733, 6.015], [5.084, 4.227, 6.956], [10.095, 8.07, 7.311], [2.203, 3.553, 6.548], [0.196, 9.522, 7.667], [6.27, 3.27, 6.388], [4.989, 9.603, 8.381], [4.819, 1.834, 12.102], [9.394, 0.018, 7.581], [1.432, 1.106, 10.698], [5.036, 4.01, 10.09], [2.123, 1.965, 6.243], [3.59, 4.321, 12.578], [2.82, 8.636, 12.478], [6.346, 4.955, 10.307], [6.756, 10.362, 6.665], [8.835, 9.25, 5.397], [7.267, 9.535, 10.043], [0.279, 9.75, 12.111], [10.26, 2.956, 9.038], [2.582, 0.539, 6.83], [6.294, 7.138, 6.888], [3.099, 9.609, 10.254], [7.734, 7.048, 6.207], [8.779, 5.981, 10.736], [0.614, 7.39, 11.26], [6.386, 3.83, 13.64], [7.392, 4.707, 12.695], [4.961, 4.612, 13.472], [9.514, 5.453, 15.476], [10.331, 5.324, 7.819], [5.216, 2.461, 10.644], [0.758, 5.033, 10.282], [8.88, 2.374, 9.588], [3.513, 2.658, 12.636], [3.7, 4.014, 6.14], [6.021, 8.788, 9.395], [2.478, 5.216, 13.231], [1.628, 7.806, 21.797], [5.126, 1.123, 23.324], [10.378, 1.437, 21.498], [5.125, 3.93, 23.262], [6.741, 2.393, 17.524], [8.629, 2.556, 21.792], [4.966, 1.369, 17.564], [8.359, 4.636, 18.059], [1.626, 1.124, 23.32], [3.564, 3.988, 19.156], [5.407, 10.355, 18.85], [5.13, 9.184, 23.27], [5.129, 7.808, 21.801], [1.792, 6.233, 16.027], [1.085, 1.124, 15.596], [3.379, 10.472, 22.896], [1.661, 8.344, 19.589], [10.38, 10.474, 22.894], [3.436, 2.92, 17.396], [3.378, 1.438, 21.504], [8.628, 6.371, 23.322], [5.123, 6.37, 23.324], [6.882, 9.216, 21.319], [1.528, 1.76, 17.581], [10.378, 6.69, 21.502], [0.816, 5.549, 14.401], [5.062, 7.939, 19.679], [1.626, 6.37, 23.318], [3.378, 6.691, 21.502], [1.624, 3.931, 23.257], [6.877, 6.691, 21.509], [0.467, 0.536, 18.624], [3.371, 3.96, 21.307], [10.375, 5.22, 22.886], [5.066, 2.627, 19.653], [10.378, 9.211, 21.316], [8.654, 2.754, 19.759], [10.199, 3.995, 19.126], [3.374, 5.22, 22.888], [5.127, 2.556, 21.795], [3.064, 0.467, 18.087], [3.436, 8.168, 17.581], [6.879, 10.474, 22.9], [8.41, 10.133, 18.417], [1.627, 2.555, 21.788], [6.96, 8.998, 19.152], [1.631, 9.182, 23.266], [8.627, 3.932, 23.261], [10.373, 3.962, 21.304], [1.58, 6.942, 17.838], [5.001, 6.723, 17.782], [10.19, 9.287, 19.124], [6.719, 7.76, 17.646], [6.876, 3.965, 21.309], [6.878, 1.441, 21.51], [8.63, 9.183, 23.274], [1.646, 3.027, 19.436], [0.368, 5.762, 18.809], [6.876, 5.221, 22.893], [6.917, 3.583, 19.083], [3.542, 9.349, 19.187], [8.662, 8.008, 19.759], [8.633, 1.124, 23.321], [8.689, 3.89, 16.204], [0.096, 8.333, 17.399], [5.16, 0.495, 15.887], [3.142, 5.801, 18.57], [5.035, 6.475, 15.846], [3.387, 9.214, 21.314], [5.482, 4.974, 18.69], [8.629, 7.81, 21.802], [3.684, 4.623, 15.756], [6.483, 6.818, 14.252], [8.308, 3.337, 10.738], [8.792, 0.819, 16.761], [5.142, 8.362, 10.832], [6.992, 0.221, 14.534], [6.08, 2.283, 13.1], [7.697, 8.449, 11.957], [3.835, 8.794, 15.178], [0.805, 9.412, 15.373], [-0.075, 3.1, 17.335], [8.606, 7.777, 15.977]]}, "run_times": ["melt and quench of 2 cells with the learned potential PET-MAD, 64 runs (156 atoms): 1,989 to 6,281 s each on 4 vCPUs (AMD EPYC, Intel Xeon).", "r²SCAN relaxation, 124 runs (156 atoms): 122 to 889 s each on 16 vCPUs (AMD EPYC, Intel Xeon).", "HSE06 single point, 4 runs (156 atoms): 450 to 810 s each on 16 vCPUs (AMD EPYC, Intel Xeon)."]}